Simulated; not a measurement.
{"step": "CCN* → CN* + C*", "face": "Al₃Ta(110)", "about": "Part of a survey of atoms and small clusters of C, B, Si and P, some with N or O, which a precursor or co-reactant might leave in the thermal atomic layer deposition of Al3Ta on itself. The slab was cut from the crystal at rev-vdW-DF2's lattice (a = 3.846, c = 8.550 Å), and is 8.1 Å thick, with its lowest 57% of atoms held and Al outermost. In rev-vdW-DF2 it had the lowest surface energy of 23 endings of 9 low-index faces that aren't polar, each in its smallest cell, at chemical potentials midway between those of the film's equilibria with its two neighbouring solids. In rev-vdW-DF2's tests of this slab with Cl, CO and an adatom, a finer k-mesh than the energies' moved an energy of adsorption by up to 0.01 eV (0.7%), a wider cell (where the site was the same) by 0.01 eV (0.6%), and more held layers by 0.04 eV (2.3%), where the percentages are of those energies' mean size.", "method": "Plane-wave PAW DFT in our DFT code. rev-vdW-DF2 made the structures and vibrations, from starts that learned potentials proposed, and r²SCAN+rVV10, optB88-vdW and RPBE are single points on those structures. optB88-vdW is close kin to rev-vdW-DF2, so their agreement shows little, and RPBE has no dispersion, so it binds large fragments too weakly. A star marks what is adsorbed. Each fragment is alone in its cell on a clean face, where a film that grows is crowded and rough. Energies are electronic, with no zero-point energy unless they say so. The slab is Al66Ta18, with its lowest 48 atoms held, in a cell of 1.40 nm² by 22.5 Å, with a dipole correction. Its k-mesh is 2×2 shifted for structures and 3×3 for energies, which are extrapolated from a Gaussian smearing of 0.2 eV. Each energy had a search for lower electronic states. rev-vdW-DF2's also tested for a magnet, and the other methods have spin only where it found one. Wavenumbers are with the slab held still, so by the reduced mass the stretch of a bond to one of its atoms is too low, by up to about half where that atom is much the lighter. Reactants and products are each at their lowest found, and apart, from runs that aren't among those timed here. Atoms count as bonded within 1.22 times the sum of their covalent radii plus 0.1 Å, and hollows of different stacking aren't told apart.", "search": "The learned potential PET-MAD began 18 scans and 40 guesses with the bonds half made, and refined the lowest, which it also tried at 24 other places. Another learned potential climbed from 32 copies of the lowest tops. DFT tried 2 of the lowest paths, and a lower one may exist. Moves between sites and conformers are taken to be faster than the step. One calculator jumped between all these structures, which is the likely cause of any warning on its trajectory's energy.", "known_errors": ["Against 15 barriers of small molecules on Ru, Rh, Ir and NiAl, derived from measurements (three are those of functionals that match molecular beams, one of them RPBE), the mean absolute error was 0.41 eV (46% of the mean size) in rev-vdW-DF2, 0.50 (55%) in r²SCAN+rVV10, 0.35 (39%) in optB88-vdW and 0.16 (18%) in RPBE. On average rev-vdW-DF2 put the 7 from the gas 0.56 eV (77%) too low, the 5 splittings on the surface 0.29 eV (31%) too low and the 3 recombinations 0.28 eV (22%) too high. In rev-vdW-DF2, 29 differences between them of over 0.2 eV (0.87 on average) were 58% off, and 86% had the right sign. So rev-vdW-DF2 missed our pass mark (0.2 eV and 25%, with differences under 50% off and 85% right in sign). RPBE met it. Trends between faces are barely tested. No measured case had a halogen, a precursor or a large ligand, or was on Mo or a silicide.", "No measured case had B, Si, P, a bare cluster or a C–C scission, and the error in an energy of formation grows with each atom.", "A random 162 steps were searched again on PET-MAD alone, about three times as hard and from another seed. In rev-vdW-DF2 its top was over 0.1 eV lower (about 14% of a typical barrier) in 24, and that much higher in 11. Only 10 of the lower ones were converged saddles that lead to the products, and those were at most 0.5 eV lower.", "As a test of the program alone, VASP made r²SCAN+rVV10 single points on the same structures for 1099 steps of smaller fragments without spin. Its barriers differed from our DFT code's by a mean 0.004 eV (0.6% of their mean size), and by at most 0.03."], "outcome": "The top is a saddle that was converged on DFT's forces, with a negative curvature along its mode. DFT relaxations from its two sides gave the structures before and after it. Those could stop at 0.05 eV/Å, so either may be a shelf and no true minimum.", "top_above_the_reactants_eV": {"rev-vdW-DF2": 2.04, "r²SCAN+rVV10": 2.15, "optB88-vdW": 2.04, "RPBE": 2.29, "range": "0.25 eV, 12% of their mean size (0.11 eV without RPBE)"}, "reaction_energy_eV": {"rev-vdW-DF2": 1.24, "r²SCAN+rVV10": 1.26, "optB88-vdW": 1.24, "RPBE": 1.42, "range": "0.18 eV, 14% of their mean size (0.02 eV without RPBE)", "signs": "agree"}, "rates": {"about": "By transition-state theory, at kT/h over the highest in free energy of the top and the two sides, with no tunnelling, diffusion or count of equivalent paths. Where two fragments meet, a constant is per site, and is to be multiplied by both coverages. The adsorbate's atoms vibrate harmonically on a rigid slab, with imaginary modes and those under 50 cm⁻¹ raised to that, which understates the entropy of what is loosely bound.", "°C": [200, 300, 400], "forward": {"rev-vdW-DF2_zero_point_change_to_the_top_eV": -0.06, "rev-vdW-DF2_prefactor_over_the_top_at_300_°C_per_s": "3.0e+12", "log10_rate_constant_per_s": {"rev-vdW-DF2": [-8.7, -5.0, -2.3], "r²SCAN+rVV10": [-9.8, -5.9, -3.1], "optB88-vdW": [-8.6, -4.9, -2.3], "RPBE": [-11.3, -7.2, -4.2], "range": [2.7, 2.3, 1.9], "range_without_RPBE": [1.2, 1.0, 0.8]}}, "backward": {"rev-vdW-DF2_zero_point_change_to_the_top_eV": -0.02, "rev-vdW-DF2_prefactor_over_the_top_at_300_°C_per_s": "6.1e+12", "log10_rate_constant_per_s": {"rev-vdW-DF2": [4.3, 5.8, 6.9], "r²SCAN+rVV10": [3.4, 5.1, 6.3], "optB88-vdW": [4.5, 5.9, 7.0], "RPBE": [3.6, 5.2, 6.4], "range": [1.1, 0.8, 0.7], "range_without_RPBE": [1.1, 0.8, 0.7]}}}, "in_rev-vdW-DF2": {"apart": {"CCN*": "C to 2 Al and 1 Ta; C to 1 Al; N to 1 Al", "C*": "C to 3 Al and 1 Ta", "CN*": "C to 2 Al and 1 Ta; N to 2 Al"}, "along_the_path": {"before": {"eV_against_the_top_on_the_structures_mesh": -1.24, "parting_C1–C2_Å": 1.36, "bonded": "C to 2 Al and 1 Ta (×2); N to 2 Al"}, "top": {"eV_against_the_top_on_the_structures_mesh": 0.0, "parting_C1–C2_Å": 2.38, "bonded": "C to 3 Al and 1 Ta; C to 2 Al and 1 Ta; N to 2 Al"}, "after": {"eV_against_the_top_on_the_structures_mesh": -0.1, "parting_C1–C2_Å": 2.71, "bonded": "C to 3 Al and 1 Ta (×2); N to 2 Al"}}, "at_the_top": {"bonds_to_the_slab_Å": {"C1–Al(s)": [1.92, 2.0, 2.02], "C1–Ta(s)": [2.25], "C2–Ta(s)": [2.02], "C2–Al(s)": [2.12, 2.23], "N3–Al(s)": [1.95, 2.14]}, "own_bonds_Å": {"C2–N3": 1.27}, "bader_charge_e": "not given, as its basins were doubtful", "work_function_eV": {"clean": 4.01, "with_it": 4.18}, "d_band_centre_of_the_bonded_atoms_when_clean_eV": 0.47, "largest_move_of_a_slab_atom_Å": 0.61, "wavenumbers_cm-1": "181 304 362 415 473 511 577 586 1484", "structure_Å": "C1 0.00 0.00 0.21; C2 -2.15 0.96 0.58; N3 -2.03 1.87 1.44; Ta(s) -1.77 0.03 -1.17; Al(s) 1.20 0.06 -1.29; Al(s) -0.29 -1.97 0.17; Al(s) -0.20 2.01 0.33; Al(s) -3.36 2.68 0.28"}}, "doubts": ["Some of these results are doubtful; see the notes after them."], "notes_on_the_results": {"doubts": ["On a rigid slab the saddle has no imaginary mode, so its lowest one is left out of the rates."]}, "run_times": ["a search for a fragment's poses with the learned potential PET-MAD (87 atoms): 436 s on 16 vCPUs (AMD EPYC).", "a search for a step's saddles with the learned potential PET-MAD (87 atoms): 482 s on 16 vCPUs (AMD EPYC).", "rev-vdW-DF2 search for a saddle and its ends in our DFT code, with the learned potential PET-MAD choosing the steps (87 atoms): 871 s on 16 vCPUs (Intel Xeon).", "rev-vdW-DF2 relaxation of a slab in our DFT code (84 atoms): 35 s on 16 vCPUs (AMD EPYC).", "rev-vdW-DF2 single point on a slab in our DFT code, with a search for lower electronic states, 3 runs (84 to 87 atoms): 15 to 281 s each on 16 vCPUs (AMD EPYC, Intel Xeon).", "r²SCAN+rVV10 single point on a slab in our DFT code, with a search for lower electronic states, 2 runs (84 to 87 atoms): 89 to 109 s each on 16 vCPUs (AMD EPYC).", "optB88-vdW single point on a slab in our DFT code, with a search for lower electronic states, 2 runs (84 to 87 atoms): 43 to 73 s each on 16 vCPUs (AMD EPYC).", "RPBE single point on a slab in our DFT code, with a search for lower electronic states, 2 runs (84 to 87 atoms): 25 to 37 s each on 16 vCPUs (AMD EPYC).", "searches for saddles and their ends with a learned potential, and not DFT (87 atoms): 6 s on one shared H100.", "rev-vdW-DF2 force constants of an adsorbate by finite differences in our DFT code (87 atoms): 214 s on 16 vCPUs (AMD EPYC)."]}